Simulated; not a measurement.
{"formula": "ScPS4", "space_group": "P-1", "property": "surface energy and band edges", "of": {"face": "(0 0 1)", "termination": "S, with S at 0.75 Å and S at 1.00 Å beneath it as cut"}, "method": {"name": "r²SCAN+rVV10 on a slab, with HSE06 for the band edges that are marked so", "program": "dft", "known_error": "In our tests on ten faces, ionisation energies were on average 0.4 eV off in HSE06 and 0.8 in r²SCAN, and up to 1.1 and 1.7 too low (MgO), and seven faces' affinities 0.3 and 0.4 eV off on average, and up to 0.9 and 1.2; the surface energy is untested."}, "notes": ["Layers, chains or molecules can stay where the learned potential left them, with forces under the limit, so the outer atoms' moves are unsure.", "The cut breaks no bond between nearest neighbours.", "The slab is bare and stoichiometric. A learned potential (PET-OMat) chose its cut and starting positions, from which r²SCAN+rVV10 relaxed it, with its middle held. A reconstruction may have been missed.", "The remaining notes are on the crystal's structure and ground state.", "The gap in r²SCAN+rVV10 is typically 20 to 30% too narrow, by our tests."], "structure": {"cell": {"a": 6.199, "b": 6.452, "c": 6.679, "alpha": 85.72, "beta": 88.61, "gamma": 81.59}, "sites": [["Sc", "2i", 0.2055, 0.1967, 0.0648], ["P", "2i", 0.3095, 0.7653, 0.8086], ["S", "2i", 0.0836, 0.0285, 0.745], ["S", "2i", 0.1162, 0.5366, 0.7827], ["S", "2i", 0.403, 0.7817, 0.0998], ["S", "2i", 0.4229, 0.2612, 0.3677]], "relaxed_in": "r²SCAN+rVV10", "starting_structure": "a calculated one from the Materials Project", "slab": {"atoms": 36, "thickness_A": 20.0, "surface_cell": {"a": 6.2, "b": 6.45, "gamma": 81.6}}}, "values": {"surface_energy_J_per_m2": 0.13, "cleavage_energy_meV_per_A2": 16.1, "ionisation_energy_eV": 6.61, "electron_affinity_eV": 4.62, "ionisation_energy_hse06_eV": 7.0, "electron_affinity_hse06_eV": 4.27, "gap_at_face_eV": 1.99, "tensile_surface_stress_averaged_over_directions_N_per_m": 0.0, "outer_atoms_move_out_from_slab_middle_A": {"S": 0.01}}, "ground_state": {"method": "r²SCAN+rVV10", "program": "dft", "energy_above_hull_meV_per_atom": 0, "magnetic_order": "none"}, "run_times": {"this_property": ["The learned potential PET-OMat, first guess at the structure, which DFT may not use (12 atoms): 9 s on 4 vCPUs (Intel Xeon).", "The learned potential PET-OMat, screening and relaxations of candidate slabs, 3 runs (at most 128 atoms): from 60 s (1 face) to 6.8 min (15 faces) on 16 vCPUs, summing to 9.0 min.", "r²SCAN+rVV10 relaxation in a fixed cell (24 atoms, 9 k-points, cell with vacuum, 5 steps): 28 s on 4 vCPUs (Intel Xeon 6975P-C).", "r²SCAN+rVV10 relaxation in a fixed cell, 7 runs (cell with vacuum): from 17 s (36 atoms, 9 k-points, 4 steps) to 28 s (36 atoms, 6 k-points, 7 steps) on 16 vCPUs (AMD EPYC), summing to 2.7 min.", "r²SCAN+rVV10 single point, 11 runs: from 10 s (36 atoms, 4 k-points, cell with vacuum) to 27 s (60 atoms, 12 k-points, cell with vacuum) on 16 vCPUs, summing to 3.2 min.", "r²SCAN+rVV10 single point, 4 runs: from 8 s (12 atoms, 4×4×4 k-mesh) to 20 s (24 atoms, 4 k-points, cell with vacuum) on 4 vCPUs, summing to 63 s.", "r²SCAN+rVV10 single point with band energies, 4 runs (bands at 20 k-points, cell with vacuum): from 27 s (36 atoms, 16 k-points) to 64 s (60 atoms, 12 k-points) on 16 vCPUs (AMD EPYC), summing to 2.8 min.", "r²SCAN+rVV10 single point with band energies, 2 runs (12 atoms, bands at 1 k-point): 9 s (36 k-points) and 11 s (48 k-points) on 4 vCPUs (AMD EPYC).", "HSE06 single point with band energies (12 atoms, 48 k-points, bands at 4 k-points): 21 s on 16 vCPUs (AMD EPYC).", "HSE06 single point, 4 runs (4 k-points, cell with vacuum): from 3.0 min (24 atoms) to 9.6 min (36 atoms) on 16 vCPUs (AMD EPYC), summing to 24 min.", "Together these used 11 vCPU-hours.", "These runs were for 4 cuts of its faces together."]}}